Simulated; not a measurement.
{"formula": "C20H24Cd2Cl4N2O4", "space_group": "P-1", "property": "electric field gradients and quadrupole couplings", "method": {"name": "r²SCAN+rVV10", "program": "dft", "known_error": "In our tests on 74 crystals, 83 quadrupole couplings of various elements lay typically 10% from the measured ones, and within 25% four times in five, though small ones can be far off."}, "notes": ["The gradients are for atoms at rest. Vzz is the tensor's principal value of largest size. A coupling is the size of eQVzz/h, for the isotope's tabulated quadrupole moment Q (Stone, IAEA, INDC(NDS)-0833, 2021). A site's number counts its element's sites in the structure's order.", "Our tests had no ²H, and no ¹⁴N in a molecule. Where water or a CH₃, NH₃ or NH₄ group turns, a measured coupling is an average, and can be far smaller.", "The remaining notes are on the crystal's structure and ground state.", "The gap in r²SCAN+rVV10 is typically 20 to 30% too narrow, by our tests."], "caution": "Some of these results are doubtful; see the notes after them.", "structure": {"cell": {"a": 7.155, "b": 8.092, "c": 11.297, "alpha": 106.05, "beta": 99.75, "gamma": 99.63}, "sites": [["N", "2i", 0.2198, 0.2459, 0.7738], ["H", "2i", 0.0245, 0.2192, 0.6049], ["H", "2i", 0.1088, 0.23, 0.8218], ["H", "2i", 0.0803, 0.0184, 0.6224], ["H", "2i", 0.1049, 0.4777, 0.1883], ["H", "2i", 0.1506, 0.4029, 0.3868], ["H", "2i", 0.2053, 0.5033, 0.7701], ["H", "2i", 0.2542, 0.1712, 0.5862], ["H", "2i", 0.3585, 0.4928, 0.908], ["H", "2i", 0.3246, 0.1854, 0.8061], ["H", "2i", 0.3501, 0.6262, 0.5873], ["H", "2i", 0.4357, 0.4486, 0.7633], ["H", "2i", 0.4524, 0.0805, 0.3016], ["Cd", "1a", 0, 0, 0], ["Cd", "1d", 0.5, 0, 0], ["C", "2i", 0.1386, 0.1573, 0.6365], ["C", "2i", 0.1896, 0.5778, 0.2748], ["C", "2i", 0.2173, 0.5348, 0.3891], ["C", "2i", 0.2517, 0.7863, 0.1516], ["C", "2i", 0.2736, 0.7415, 0.2724], ["C", "2i", 0.3107, 0.4359, 0.8057], ["C", "2i", 0.3272, 0.657, 0.4992], ["C", "2i", 0.3876, 0.8742, 0.3855], ["C", "2i", 0.4152, 0.8294, 0.5011], ["C", "2i", 0.4719, 0.0441, 0.3876], ["O", "2i", 0.0845, 0.7975, 0.1013], ["O", "2i", 0.4035, 0.8123, 0.1106], ["Cl", "2i", 0.1752, 0.8676, 0.8197], ["Cl", "2i", 0.3225, 0.2226, 0.1143]], "relaxed_in": "r²SCAN+rVV10", "starting_structure": "a measured one from the Crystallography Open Database"}, "values": {"sites": {"N": {"Vzz_1e21_V_per_m2": 2.46, "asymmetry": 0.94, "isotope": "14N", "quadrupole_coupling_size_MHz": 1.22, "highest_NQR_line_MHz": 1.2}, "H1": {"Vzz_1e21_V_per_m2": 2.74, "asymmetry": 0.08, "isotope": "2H", "quadrupole_coupling_size_MHz": 0.189, "highest_NQR_line_MHz": 0.146}, "H2": {"Vzz_1e21_V_per_m2": 2.26, "asymmetry": 0.03, "isotope": "2H", "quadrupole_coupling_size_MHz": 0.156, "highest_NQR_line_MHz": 0.118}, "H3": {"Vzz_1e21_V_per_m2": 2.75, "asymmetry": 0.08, "isotope": "2H", "quadrupole_coupling_size_MHz": 0.19, "highest_NQR_line_MHz": 0.146}, "H4": {"Vzz_1e21_V_per_m2": 2.81, "asymmetry": 0.06, "isotope": "2H", "quadrupole_coupling_size_MHz": 0.194, "highest_NQR_line_MHz": 0.149}, "H5": {"Vzz_1e21_V_per_m2": 2.86, "asymmetry": 0.06, "isotope": "2H", "quadrupole_coupling_size_MHz": 0.198, "highest_NQR_line_MHz": 0.151}, "H6": {"Vzz_1e21_V_per_m2": 2.74, "asymmetry": 0.07, "isotope": "2H", "quadrupole_coupling_size_MHz": 0.189, "highest_NQR_line_MHz": 0.145}, "H7": {"Vzz_1e21_V_per_m2": 2.75, "asymmetry": 0.08, "isotope": "2H", "quadrupole_coupling_size_MHz": 0.19, "highest_NQR_line_MHz": 0.146}, "H8": {"Vzz_1e21_V_per_m2": 2.76, "asymmetry": 0.07, "isotope": "2H", "quadrupole_coupling_size_MHz": 0.191, "highest_NQR_line_MHz": 0.147}, "H9": {"Vzz_1e21_V_per_m2": 2.79, "asymmetry": 0.04, "isotope": "2H", "quadrupole_coupling_size_MHz": 0.193, "highest_NQR_line_MHz": 0.147}, "H10": {"Vzz_1e21_V_per_m2": 2.86, "asymmetry": 0.07, "isotope": "2H", "quadrupole_coupling_size_MHz": 0.197, "highest_NQR_line_MHz": 0.152}, "H11": {"Vzz_1e21_V_per_m2": 2.75, "asymmetry": 0.07, "isotope": "2H", "quadrupole_coupling_size_MHz": 0.19, "highest_NQR_line_MHz": 0.146}, "H12": {"Vzz_1e21_V_per_m2": 2.76, "asymmetry": 0.09, "isotope": "2H", "quadrupole_coupling_size_MHz": 0.191, "highest_NQR_line_MHz": 0.148}, "Cd1": {"Vzz_1e21_V_per_m2": -3.66, "asymmetry": 0.78}, "Cd2": {"Vzz_1e21_V_per_m2": -3.19, "asymmetry": 0.73}, "C1": {"Vzz_1e21_V_per_m2": 3.79, "asymmetry": 0.02}, "C2": {"Vzz_1e21_V_per_m2": 3.0, "asymmetry": 0.11}, "C3": {"Vzz_1e21_V_per_m2": 3.07, "asymmetry": 0.22}, "C4": {"Vzz_1e21_V_per_m2": 3.82, "asymmetry": 0.37}, "C5": {"Vzz_1e21_V_per_m2": 2.22, "asymmetry": 0.55}, "C6": {"Vzz_1e21_V_per_m2": 3.92, "asymmetry": 0.04}, "C7": {"Vzz_1e21_V_per_m2": 2.97, "asymmetry": 0.33}, "C8": {"Vzz_1e21_V_per_m2": 2.57, "asymmetry": 0.25}, "C9": {"Vzz_1e21_V_per_m2": 2.87, "asymmetry": 0.2}, "C10": {"Vzz_1e21_V_per_m2": 2.92, "asymmetry": 0.06}, "O1": {"Vzz_1e21_V_per_m2": -12.0, "asymmetry": 0.66, "isotope": "17O", "quadrupole_coupling_size_MHz": 7.41, "highest_NQR_line_MHz": 2.07}, "O2": {"Vzz_1e21_V_per_m2": -12.2, "asymmetry": 0.65, "isotope": "17O", "quadrupole_coupling_size_MHz": 7.53, "highest_NQR_line_MHz": 2.11}, "Cl1": {"Vzz_1e21_V_per_m2": -6.28, "asymmetry": 0.05, "Vzz_axis": "at 89° to its shortest bond (to Cd)", "isotope": "35Cl", "quadrupole_coupling_size_MHz": 12.4, "highest_NQR_line_MHz": 6.2}, "Cl2": {"Vzz_1e21_V_per_m2": -6.73, "asymmetry": 0.06, "Vzz_axis": "at 89° to its shortest bond (to Cd)", "isotope": "35Cl", "quadrupole_coupling_size_MHz": 13.3, "highest_NQR_line_MHz": 6.65}}}, "ground_state": {"method": "r²SCAN+rVV10", "program": "dft", "energy_above_hull_meV_per_atom": 127, "magnetic_order": "none"}, "notes_on_the_results": {"notes": ["By Löwdin's projections, Cl1's p orbital along the axis of Vzz holds 1.96 electrons, and the two across it 1.88 each on average; Cl2's p orbital along the axis of Vzz holds 1.97 electrons, and the two across it 1.86 each on average. These counts move charge from anions to cations, so they compare only between sites with like neighbours, and to about 0.03 electron. In our tests an imbalance of under 0.2 electron followed the gradient poorly.", "Where the asymmetry is near 1, Vzz's sign and axis say little.", "The remaining notes are on the crystal's structure and ground state.", "Its volume ends 5% smaller than in the measured structure from which it began. The calculation leaves out thermal and zero-point expansion."]}, "run_times": {"this_property": ["r²SCAN+rVV10 single point with electric field gradients (56 atoms, 72 k-points): 33 s on 16 vCPUs (AMD EPYC).", "r²SCAN+rVV10 single point (56 atoms, 72 k-points): 44 s on 16 vCPUs (AMD EPYC).", "Together these used 21 vCPU-minutes."]}}